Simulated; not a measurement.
{"material": "monolayer BiOBr on 1T-TaS₂", "family": "contacts to monolayer semiconductors", "design": {"channel": "BiOBr", "contact": "1T-TaS2", "face": null}, "system": "monolayer BiOBr on 1T-TaS₂", "channel": "BiOBr", "contact": "1T-TaS₂", "contact_structure": "1T", "contact_face": "(0001)", "method": "One unstrained sheet on a slab of the contact, relaxed in r²SCAN+rVV10 by our DFT code, with 0.1 eV of Gaussian smearing, from a structure that the learned potential PET-MAD had chosen and relaxed. The Fermi level and the electrostatic potential are from r²SCAN+rVV10 single points in our DFT code. The work of separation is from r²SCAN+rVV10 single points on the whole and its two parts, in our DFT code. The free sheet's HSE06 band edges, from our DFT code, with spin–orbit shifts from HSE06 runs with and without the coupling in our DFT code, are placed by the electrostatic potential at the sheet's innermost atoms. The values are the cells' weighted mean. The contact's top face has distorted and its underside hasn't, so the change in the vacuum level is counted from that top face, with the sheet removed and the contact's atoms left in place. That face's work function is from a single point on each bare slab, in r²SCAN+rVV10 in our DFT code, and wasn't checked against experiment. The check against measurements used spin–orbit shifts from r²SCAN+rVV10 in VASP, and wasn't repeated with the shifts that are used here.", "check_against_measurements": {"summary": "Against published spectra of 18 monolayers on clean conductors (such as those of Bruix et al.), hole barriers were 0.20 eV off (root mean square, and 0.64 at worst), and the change from one channel to another 0.13 eV off, while three monolayer transistors' electron barriers (Xing et al. and Liu et al.) were 0.16 to 0.63 eV under the calculated ones. The change from one contact to another is much less sure: in those spectra it was 0.23 eV off, no better than predicting no change (0.20), and in devices, mostly of thicker flakes that were calculated as one sheet, it was 0.34 eV off against 0.42, a gain that rests on one laboratory's series, with only 5 of 14 large calculated changes measured at half their size or more. One more measured contact gave no result, as its relaxation didn't settle. A later comparison, with one spectrum each of MoSSe, WSSe, PtTe₂, phosphorene, arsenene and PbI₂ (such as that of Sakano et al.), was worse: their hole barriers were 0.38 eV off (0.73 for phosphorene), and a change of channel 0.41 eV, against 0.73 for predicting none. Beyond those, only the dichalcogenides of Mo and W, PtSe₂, InSe and GaSe were compared. The other properties, the metallic compounds and most of the other contacts weren't.", "properties": {"electron barrier": {"bar": "missed, with an error of 0.23 eV in a change of contact in spectra, against 0.20 for predicting no change, though it met the bar in devices and, over all the spectra, for a change of channel", "least_change_taken_as_resolved": "0.45 eV"}, "hole barrier": {"bar": "missed, with an error of 0.23 eV in a change of contact in spectra, against 0.20 for predicting no change, though it met the bar in devices and, over all the spectra, for a change of channel", "least_change_taken_as_resolved": "0.45 eV"}}, "failed": {"a barrier's change between two contacts, against spectra": "an error in a change of 0.23 eV, against a bar of 0.40 and 0.20 for predicting no change, though it beat that against devices"}}, "limits": "This is an ideal, clean and static contact to an undoped sheet, unlike a metal that is evaporated straight onto one. The free sheet's edges are moved rigidly, which leaves out the contact's screening of the gap and the mixing of their states. Barriers read from transistors can be far lower. Only pure Fe, Co and Ni have spin, and no charge density wave is looked for, though a contact's free top layer can relax into one. The sheet can shift one thin slab's work function by up to about 0.3 eV.", "definitions": "The electron barrier is the sheet's conduction edge less the Fermi level, and the hole barrier the Fermi level less its valence edge. The spacing is between the two facing planes of atoms. The work of separation parts the two without letting either relax.", "free_sheet": {"structure": "matlockite type", "lattice_A": [3.898, 3.898], "ionisation_energy_eV": 7.879, "electron_affinity_eV": 4.886}, "values": {"electron_barrier_eV": 0.285, "hole_barrier_eV": 2.709, "work_function_of_slab_underside_eV": 5.203, "work_function_of_bare_top_face_eV": 5.258, "vacuum_level_change_on_adding_sheet_eV": -0.061, "rigid_work_of_separation_J_per_m2": 0.233, "spacing_between_outer_planes_A": 3.306}, "cells": [{"contact_thickness": "2 layers", "contact_strains": [0.0405, -0.0428], "area_A2": 136.78, "weight": 1, "values": {"electron_barrier_eV": 0.285, "hole_barrier_eV": 2.709, "work_function_of_slab_underside_eV": 5.203, "work_function_of_bare_top_face_eV": 5.258, "vacuum_level_change_on_adding_sheet_eV": -0.061, "rigid_work_of_separation_J_per_m2": 0.233, "spacing_between_outer_planes_A": 3.306}, "largest_force_eV_per_A": 0.04, "structure_from_learned_potential": {"cell_A": [[-11.695, 0.0, 0.0], [-3.898, -11.695, 0.0], [0.0, 0.0, 32.369]], "symbols": ["Bi", "Br", "Bi", "O", "O", "Br", "Bi", "Br", "Bi", "O", "O", "Br", "Bi", "Br", "Bi", "O", "O", "Br", "Bi", "Br", "Bi", "O", "O", "Br", "Bi", "Br", "Bi", "O", "O", "Br", "Bi", "Br", "Bi", "O", "O", "Br", "Bi", "Br", "Bi", "O", "O", "Br", "Bi", "Br", "Bi", "O", "O", "Br", "Bi", "Br", "Bi", "O", "O", "Br", "S", "S", "S", "S", "S", "S", "S", "S", "S", "S", "S", "S", "S", "S", "Ta", "Ta", "Ta", "Ta", "Ta", "Ta", "Ta", "Ta", "Ta", "Ta", "Ta", "Ta", "Ta", "Ta", "S", "S", "S", "S", "S", "S", "S", "S", "S", "S", "S", "S", "S", "S", "S", "S", "S", "S", "S", "S", "S", "S", "S", "S", "S", "S", "S", "S", "Ta", "Ta", "Ta", "Ta", "Ta", "Ta", "Ta", "Ta", "Ta", "Ta", "Ta", "Ta", "Ta", "Ta", "S", "S", "S", "S", "S", "S", "S", "S", "S", "S", "S", "S", "S", "S"], "positions_A": [[-23.898, -14.112, 23.761], [-21.952, -12.164, 25.368], [-21.953, -12.163, 21.256], [-23.9, -12.165, 22.504], [-21.951, -14.114, 22.504], [-23.896, -14.129, 19.634], [-23.899, -10.213, 23.761], [-21.952, -8.265, 25.367], [-21.952, -8.267, 21.256], [-23.899, -8.265, 22.506], [-21.95, -10.214, 22.504], [-23.889, -10.223, 19.65], [-20.001, -14.112, 23.762], [-18.053, -12.162, 25.368], [-18.055, -12.164, 21.254], [-20.001, -12.163, 22.504], [-18.052, -14.109, 22.504], [-20.003, -14.117, 19.64], [-19.999, -10.214, 23.761], [-18.053, -8.265, 25.369], [-18.055, -8.266, 21.251], [-20.002, -8.265, 22.502], [-18.052, -10.211, 22.501], [-20.007, -10.218, 19.625], [-19.999, -6.316, 23.761], [-18.054, -4.368, 25.369], [-18.056, -4.365, 21.254], [-20.002, -4.368, 22.502], [-18.053, -6.316, 22.502], [-20.011, -6.324, 19.622], [-16.102, -14.112, 23.761], [-14.155, -12.163, 25.366], [-14.157, -12.165, 21.255], [-16.102, -12.16, 22.502], [-14.154, -14.11, 22.502], [-16.108, -14.087, 19.641], [-16.103, -10.212, 23.76], [-14.154, -8.264, 25.366], [-14.158, -8.265, 21.256], [-16.102, -8.264, 22.501], [-14.154, -10.213, 22.502], [-16.099, -10.196, 19.626], [-16.104, -6.314, 23.761], [-14.154, -4.365, 25.367], [-14.157, -4.367, 21.257], [-16.103, -4.366, 22.504], [-14.155, -6.314, 22.504], [-16.099, -6.316, 19.634], [-12.203, -6.316, 23.761], [-10.257, -4.366, 25.366], [-10.257, -4.369, 21.256], [-12.204, -4.364, 22.505], [-10.254, -6.314, 22.503], [-12.206, -6.303, 19.655], [-0.011, 0.172, 16.189], [-3.065, -1.526, 16.346], [-3.333, -4.818, 16.358], [-3.627, -8.153, 16.25], [-5.824, 0.153, 16.326], [-6.094, -3.16, 16.359], [-6.362, -6.494, 16.322], [-6.673, -9.88, 16.288], [-8.898, -1.489, 16.212], [-9.098, -4.823, 16.248], [-9.402, -8.192, 16.257], [-11.947, -3.204, 16.179], [-12.227, -6.553, 16.174], [-12.555, -9.878, 16.177], [-6.032, -11.669, 14.766], [-5.006, -1.571, 14.759], [-5.265, -4.82, 14.776], [-5.678, -8.225, 14.773], [-11.53, -11.612, 14.741], [-7.861, -3.132, 14.745], [-8.196, -6.571, 14.745], [-8.614, -9.999, 14.752], [-10.874, -1.545, 14.723], [-10.977, -5.006, 14.793], [-11.266, -8.401, 14.772], [-2.381, -3.236, 14.755], [-2.611, -6.418, 14.729], [-14.602, -9.787, 14.677], [-1.133, -1.621, 13.26], [-4.184, -3.278, 13.178], [-4.488, -6.619, 13.257], [-4.805, -9.979, 13.253], [-6.917, -1.597, 13.147], [-7.203, -4.927, 13.228], [-7.526, -8.318, 13.209], [-3.914, 0.033, 13.165], [-9.974, -3.284, 13.291], [-10.247, -6.663, 13.254], [-10.539, -10.001, 13.161], [-13.041, -4.932, 13.294], [-13.346, -8.255, 13.293], [-9.741, 0.088, 13.284], [0.0, 0.0, 10.037], [-3.063, -1.671, 10.037], [-3.342, -5.012, 10.037], [-3.62, -8.354, 10.037], [-5.848, 0.0, 10.037], [-6.126, -3.342, 10.037], [-6.405, -6.683, 10.037], [-6.683, -10.025, 10.037], [-8.911, -1.671, 10.037], [-9.189, -5.012, 10.037], [-9.468, -8.354, 10.037], [-11.974, -3.342, 10.037], [-12.252, -6.683, 10.037], [-12.531, -10.025, 10.037], [-5.848, -11.695, 8.521], [-5.012, -1.671, 8.521], [-5.291, -5.012, 8.521], [-5.569, -8.354, 8.521], [-11.695, -11.695, 8.521], [-8.075, -3.342, 8.521], [-8.354, -6.683, 8.521], [-8.632, -10.025, 8.521], [-10.86, -1.671, 8.521], [-11.138, -5.012, 8.521], [-11.417, -8.354, 8.521], [-2.228, -3.342, 8.521], [-2.506, -6.683, 8.521], [-14.48, -10.025, 8.521], [-1.114, -1.671, 7.0], [-4.177, -3.342, 7.0], [-4.455, -6.683, 7.0], [-4.734, -10.025, 7.0], [-6.962, -1.671, 7.0], [-7.24, -5.012, 7.0], [-7.518, -8.354, 7.0], [-3.898, 0.0, 7.0], [-10.025, -3.342, 7.0], [-10.303, -6.683, 7.0], [-10.582, -10.025, 7.0], [-13.088, -5.012, 7.0], [-13.366, -8.354, 7.0], [-9.746, 0.0, 7.0]]}, "structure_after_dft": {"cell_A": [[-11.695, 0.0, 0.0], [-3.898, -11.695, 0.0], [0.0, 0.0, 32.369]], "symbols": ["Bi", "Br", "Bi", "O", "O", "Br", "Bi", "Br", "Bi", "O", "O", "Br", "Bi", "Br", "Bi", "O", "O", "Br", "Bi", "Br", "Bi", "O", "O", "Br", "Bi", "Br", "Bi", "O", "O", "Br", "Bi", "Br", "Bi", "O", "O", "Br", "Bi", "Br", "Bi", "O", "O", "Br", "Bi", "Br", "Bi", "O", "O", "Br", "Bi", "Br", "Bi", "O", "O", "Br", "S", "S", "S", "S", "S", "S", "S", "S", "S", "S", "S", "S", "S", "S", "Ta", "Ta", "Ta", "Ta", "Ta", "Ta", "Ta", "Ta", "Ta", "Ta", "Ta", "Ta", "Ta", "Ta", "S", "S", "S", "S", "S", "S", "S", "S", "S", "S", "S", "S", "S", "S", "S", "S", "S", "S", "S", "S", "S", "S", "S", "S", "S", "S", "S", "S", "Ta", "Ta", "Ta", "Ta", "Ta", "Ta", "Ta", "Ta", "Ta", "Ta", "Ta", "Ta", "Ta", "Ta", "S", "S", "S", "S", "S", "S", "S", "S", "S", "S", "S", "S", "S", "S"], "positions_A": [[-23.903, -14.114, 23.622], [-21.955, -12.167, 25.213], [-21.953, -12.165, 21.119], [-23.904, -12.168, 22.371], [-21.954, -14.118, 22.372], [-23.892, -14.132, 19.534], [-23.904, -10.216, 23.621], [-21.956, -8.267, 25.212], [-21.951, -8.268, 21.12], [-23.903, -8.268, 22.371], [-21.953, -10.218, 22.372], [-23.89, -10.23, 19.548], [-20.005, -14.115, 23.622], [-18.054, -12.165, 25.213], [-18.056, -12.165, 21.117], [-20.005, -12.165, 22.372], [-18.056, -14.112, 22.37], [-20.009, -14.118, 19.543], [-20.004, -10.216, 23.623], [-18.055, -8.267, 25.213], [-18.055, -8.266, 21.114], [-20.007, -8.268, 22.37], [-18.057, -10.215, 22.37], [-20.012, -10.221, 19.524], [-20.004, -6.318, 23.622], [-18.056, -4.37, 25.213], [-18.057, -4.367, 21.115], [-20.007, -4.37, 22.37], [-18.057, -6.32, 22.371], [-20.007, -6.326, 19.53], [-16.107, -14.116, 23.621], [-14.158, -12.165, 25.211], [-14.158, -12.166, 21.12], [-16.106, -12.163, 22.368], [-14.157, -14.114, 22.368], [-16.115, -14.09, 19.536], [-16.108, -10.216, 23.622], [-14.156, -8.267, 25.211], [-14.161, -8.266, 21.12], [-16.106, -8.266, 22.369], [-14.158, -10.217, 22.369], [-16.112, -10.199, 19.527], [-16.108, -6.317, 23.622], [-14.156, -4.368, 25.212], [-14.159, -4.369, 21.119], [-16.105, -4.369, 22.371], [-14.159, -6.318, 22.37], [-16.11, -6.321, 19.535], [-12.208, -6.318, 23.621], [-10.261, -4.368, 25.211], [-10.257, -4.37, 21.12], [-12.208, -4.366, 22.37], [-10.258, -6.317, 22.37], [-12.21, -6.31, 19.55], [-0.039, 0.23, 16.16], [-3.092, -1.525, 16.311], [-3.331, -4.795, 16.359], [-3.62, -8.103, 16.258], [-5.844, 0.167, 16.254], [-6.094, -3.132, 16.361], [-6.36, -6.425, 16.319], [-6.665, -9.825, 16.252], [-8.951, -1.459, 16.164], [-9.118, -4.775, 16.232], [-9.388, -8.159, 16.226], [-11.977, -3.172, 16.12], [-12.214, -6.506, 16.093], [-12.563, -9.832, 16.123], [-6.085, -11.652, 14.76], [-5.045, -1.605, 14.737], [-5.238, -4.784, 14.739], [-5.655, -8.105, 14.738], [-11.604, -11.619, 14.699], [-7.848, -3.078, 14.726], [-8.146, -6.441, 14.685], [-8.582, -9.974, 14.719], [-11.013, -1.454, 14.662], [-10.958, -4.946, 14.712], [-11.227, -8.367, 14.747], [-2.372, -3.312, 14.712], [-2.621, -6.397, 14.692], [-14.613, -9.668, 14.611], [-1.186, -1.585, 13.186], [-4.189, -3.239, 13.13], [-4.49, -6.549, 13.188], [-4.823, -9.914, 13.229], [-6.924, -1.56, 13.1], [-7.182, -4.86, 13.155], [-7.533, -8.263, 13.197], [-3.956, 0.039, 13.139], [-9.97, -3.208, 13.269], [-10.228, -6.616, 13.196], [-10.553, -9.974, 13.135], [-13.043, -4.903, 13.209], [-13.326, -8.2, 13.242], [-9.766, 0.137, 13.255], [0.0, 0.0, 10.25], [-3.063, -1.671, 10.25], [-3.342, -5.012, 10.25], [-3.62, -8.354, 10.25], [-5.848, 0.0, 10.25], [-6.126, -3.342, 10.25], [-6.405, -6.683, 10.25], [-6.683, -10.025, 10.25], [-8.911, -1.671, 10.25], [-9.189, -5.012, 10.25], [-9.468, -8.354, 10.25], [-11.974, -3.342, 10.25], [-12.252, -6.683, 10.25], [-12.531, -10.025, 10.25], [-5.848, -11.695, 8.728], [-5.012, -1.671, 8.728], [-5.291, -5.012, 8.728], [-5.569, -8.354, 8.728], [-11.695, -11.695, 8.728], [-8.075, -3.342, 8.728], [-8.354, -6.683, 8.728], [-8.632, -10.025, 8.728], [-10.86, -1.671, 8.728], [-11.138, -5.012, 8.728], [-11.417, -8.354, 8.728], [-2.228, -3.342, 8.728], [-2.506, -6.683, 8.728], [-14.48, -10.025, 8.728], [-1.114, -1.671, 7.202], [-4.177, -3.342, 7.202], [-4.455, -6.683, 7.202], [-4.734, -10.025, 7.202], [-6.962, -1.671, 7.202], [-7.24, -5.012, 7.202], [-7.518, -8.354, 7.202], [-3.898, 0.0, 7.202], [-10.025, -3.342, 7.202], [-10.303, -6.683, 7.202], [-10.582, -10.025, 7.202], [-13.088, -5.012, 7.202], [-13.366, -8.354, 7.202], [-9.746, 0.0, 7.202]]}}], "notes_on_the_results": {"notes": ["the contact's top layer has distorted, by up to 0.27 Å, as in a charge density wave that fits this cell or by the sheet's pull, while the slab's bottom was held flat, so the barriers include any change that this makes in the contact"]}, "run_times": ["starting structure from the learned potential PET-MAD (138 atoms): 45 s on 16 vCPUs (Intel Xeon).", "r²SCAN+rVV10 relaxation in our DFT code (138 atoms): 1,179 s on 60 vCPUs (AMD EPYC).", "r²SCAN+rVV10 single point in our DFT code (138 atoms): 222 s on 60 vCPUs (AMD EPYC).", "r²SCAN+rVV10 single points on the whole and its two parts in our DFT code (138 atoms): 293 s on 60 vCPUs (AMD EPYC).", "single point in r²SCAN+rVV10, in our DFT code (84 atoms): 123 s on 16 vCPUs (AMD EPYC).", "HSE06 run on the free sheet of BiOBr for its spin–orbit shifts, without the coupling, started from r²SCAN, in our DFT code (6 atoms): 557 s on 16 vCPUs (Intel Xeon).", "HSE06 run on the free sheet of BiOBr for its spin–orbit shifts, with the coupling, started from r²SCAN, in our DFT code (6 atoms): 3,389 s on 16 vCPUs (Intel Xeon)."]}